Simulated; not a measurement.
{"material": "amorphous Mg₀.₇Al₀.₃O₁.₁₅ on GaN", "family": "amorphous insulators on GaN and silicon carbide", "design": {"channel": "GaN", "host": "Mg", "guest": "Al", "share": 0.3, "nitrogen": 0}, "what": "one cell of amorphous Mg₀.₇Al₀.₃O₁.₁₅", "formula": "Al18Mg42O69", "method": "Quenched from the melt with the learned potential PET-MAD, which also gave the vibrations, and relaxed with its cell in r²SCAN (our DFT code). The gap with vibrations is from one snapshot, so its difference from the gap at rest is noisy. A gap is at Γ. It passes over one filled level for every 20 anions, and up to as many empty ones that are spread over fewer than ten atoms. The optical permittivity is from r²SCAN in VASP.", "check_against_measurements": {"summary": "Barriers for holes were compared with 18 photoemission values from three groups, mostly of simple oxides on GaN. A change of insulator within one group's values was 0.63 eV off, against 1.03 eV for predicting no change, but among the metal oxides alone it was hardly better than predicting no change. Barriers for electrons failed the same check (1.6 eV off, no better than no change), and oxynitrides, the interface's own dipole and the other properties are unchecked.", "properties": {"barrier for holes": {"bar": "missed, with an error in a change of 0.63 eV, where 0.5 was allowed and predicting no change gives 1.03", "least_change_taken_as_resolved": "0.65 eV"}}, "failed": {"barrier for electrons": "an error in a change of 1.63 eV, against a bar of 0.50 and 1.60 for predicting no change"}}, "known_limit": "Against 12 measured cases on GaN and SiC, ten of this method's conduction edges were within about 0.8 eV, as often high as low. MgO's was about 3 eV too low, and that of an oxide of Al and Ti 1.5 eV too high. So a change in the barrier for electrons between insulators was no better than predicting none.", "caveats": ["By our own rule, a cell is partly crystallised if its cations' strongest Bragg peak is over half a perfect crystal's. Glassy ones have 0.15 to 0.4 of it, and some lie between.", "The hybrid's gaps of these glasses can miss those of real films by about 2 eV either way. Silica's is 9.9 eV against a measured 8.9 (Afanas'ev and Stesmans, 2000), and MgO's barriers on GaN are 2.3 eV for holes and 0.1 for electrons, against a measured 1.2 and 2.8 (Supardan and colleagues, 2019)."], "quench_ps": 14.1, "partly_crystallised": false, "density_g_cm3": 2.908, "optical_permittivity_zz": 2.765, "gap_ev": {"r2scan": 3.598, "hse06": 4.592, "dielectric_dependent_pbe0": 6.401, "dielectric_dependent_pbe0_with_vibrations": 6.26}, "cations": {"Al": {"anions_around": 4.111, "median_bond_angstrom": 1.77}, "Mg": {"anions_around": 4.595, "median_bond_angstrom": 2.028}}, "largest_force_left_ev_angstrom": 0.024, "structure_from_learned_potential": {"lattice_angstrom": [[11.424, 0.0, 0.0], [0.0, 11.424, 0.0], [0.0, 0.0, 11.424]], "sites_fractional": [["Mg", 0.1006, 0.6503, 0.8836], ["O", 0.1649, 0.094, 0.1914], ["O", 0.3234, 0.0816, 0.3798], ["O", 0.5674, 0.1001, 0.2736], ["Al", 0.9744, 0.491, 0.4728], ["O", 0.7406, 0.52, 0.764], ["O", 0.0108, 0.3808, 0.5704], ["Mg", 0.0464, 0.8396, 0.2423], ["O", 0.3565, 0.1549, 0.6302], ["Al", 0.0529, 0.3855, 0.9723], ["Mg", 0.104, 0.0911, 0.8327], ["Mg", 0.6941, 0.5657, 0.478], ["Mg", 0.9845, 0.8981, 0.5515], ["Mg", 0.0047, 0.1167, 0.1375], ["Al", 0.9179, 0.6803, 0.0834], ["Al", 0.5074, 0.9016, 0.8267], ["O", 0.5555, 0.4097, 0.6417], ["O", 0.1691, 0.2206, 0.5263], ["Al", 0.036, 0.1559, 0.5677], ["Mg", 0.4569, 0.5587, 0.5763], ["O", 0.874, 0.1787, 0.262], ["O", 0.71, 0.7108, 0.3648], ["O", 0.3662, 0.4575, 0.9895], ["O", 0.0103, 0.0407, 0.9738], ["Al", 0.268, 0.9985, 0.2614], ["Mg", 0.8879, 0.6949, 0.3605], ["O", 0.6974, 0.9797, 0.1116], ["Mg", 0.6331, 0.1264, 0.8587], ["O", 0.7871, 0.7514, 0.1169], ["O", 0.8695, 0.5989, 0.5084], ["O", 0.2985, 0.4706, 0.5818], ["Al", 0.6111, 0.0253, 0.4016], ["O", 0.3942, 0.8219, 0.7626], ["O", 0.8021, 0.1752, 0.9954], ["Mg", 0.483, 0.0436, 0.5962], ["Mg", 0.1234, 0.5381, 0.2753], ["O", 0.1368, 0.3096, 0.8678], ["O", 0.3227, 0.7142, 0.4942], ["O", 0.315, 0.2441, 0.0798], ["O", 0.6221, 0.6841, 0.9298], ["Al", 0.9988, 0.8924, 0.9167], ["Mg", 0.7647, 0.1378, 0.6001], ["O", 0.6364, 0.8525, 0.7604], ["O", 0.9014, 0.1335, 0.4957], ["O", 0.457, 0.5888, 0.7638], ["O", 0.7003, 0.2827, 0.8281], ["Mg", 0.0421, 0.3462, 0.7308], ["O", 0.4959, 0.349, 0.2344], ["Mg", 0.2708, 0.0854, 0.044], ["O", 0.2121, 0.8596, 0.3019], ["O", 0.0847, 0.9177, 0.7951], ["O", 0.218, 0.6722, 0.7613], ["Mg", 0.5308, 0.0306, 0.106], ["O", 0.6953, 0.4003, 0.3907], ["Mg", 0.6821, 0.8244, 0.9989], ["O", 0.84, 0.8891, 0.8985], ["Mg", 0.3481, 0.7027, 0.3203], ["Mg", 0.4392, 0.205, 0.3264], ["O", 0.5469, 0.9171, 0.4964], ["O", 0.8407, 0.8426, 0.6326], ["Mg", 0.7715, 0.876, 0.2294], ["Mg", 0.4658, 0.3302, 0.0709], ["Mg", 0.6923, 0.8157, 0.5086], ["O", 0.4843, 0.7607, 0.226], ["O", 0.5009, 0.0512, 0.7767], ["O", 0.9933, 0.6649, 0.2212], ["Mg", 0.8992, 0.0292, 0.3514], ["Mg", 0.4844, 0.4492, 0.8564], ["O", 0.1306, 0.5205, 0.0018], ["O", 0.2219, 0.3871, 0.3114], ["Mg", 0.8641, 0.2046, 0.8347], ["Mg", 0.4401, 0.8075, 0.5736], ["O", 0.1052, 0.016, 0.5328], ["Mg", 0.1822, 0.3845, 0.481], ["O", 0.3234, 0.6968, 0.9789], ["Mg", 0.2873, 0.3184, 0.9278], ["Mg", 0.1909, 0.2719, 0.1946], ["O", 0.4916, 0.5751, 0.3847], ["Al", 0.7775, 0.9112, 0.7572], ["Mg", 0.841, 0.0106, 0.0279], ["Al", 0.6892, 0.2936, 0.9953], ["O", 0.7296, 0.3285, 0.1503], ["O", 0.9546, 0.8532, 0.3891], ["O", 0.3634, 0.9765, 0.1391], ["O", 0.9305, 0.9608, 0.1828], ["Mg", 0.3882, 0.4396, 0.3398], ["O", 0.0005, 0.175, 0.7197], ["O", 0.5714, 0.1845, 0.018], ["Al", 0.8665, 0.5233, 0.8531], ["Mg", 0.389, 0.3305, 0.6218], ["O", 0.0373, 0.3051, 0.1042], ["Al", 0.637, 0.4102, 0.2475], ["Mg", 0.2025, 0.8446, 0.4732], ["O", 0.6131, 0.1339, 0.5151], ["O", 0.0231, 0.7624, 0.9961], ["Mg", 0.9418, 0.6909, 0.6405], ["Mg", 0.7188, 0.1497, 0.1812], ["O", 0.8598, 0.5577, 0.0043], ["Mg", 0.413, 0.8117, 0.0795], ["O", 0.1083, 0.5587, 0.447], ["O", 0.519, 0.9063, 0.977], ["O", 0.9389, 0.4187, 0.3421], ["O", 0.7648, 0.0654, 0.7541], ["O", 0.2696, 0.094, 0.8746], ["O", 0.2727, 0.5971, 0.204], ["O", 0.597, 0.6779, 0.5835], ["O", 0.9292, 0.38, 0.8678], ["Al", 0.3559, 0.6828, 0.8263], ["Al", 0.5823, 0.6606, 0.286], ["Al", 0.2779, 0.5654, 0.0537], ["O", 0.4356, 0.3138, 0.4545], ["Mg", 0.2104, 0.8467, 0.7088], ["O", 0.0934, 0.77, 0.5884], ["O", 0.7634, 0.3087, 0.5954], ["Mg", 0.2038, 0.6197, 0.5831], ["O", 0.6008, 0.4203, 0.9817], ["O", 0.7437, 0.9579, 0.3791], ["O", 0.3116, 0.9404, 0.579], ["O", 0.641, 0.5528, 0.1959], ["O", 0.4068, 0.2952, 0.8077], ["Al", 0.2545, 0.0855, 0.5248], ["Al", 0.3763, 0.1467, 0.7825], ["O", 0.9706, 0.6075, 0.7821], ["Mg", 0.6797, 0.569, 0.0334], ["Al", 0.6929, 0.3833, 0.7096], ["Mg", 0.8473, 0.2958, 0.4328], ["Mg", 0.6212, 0.6624, 0.7609], ["Mg", 0.8971, 0.3379, 0.1993], ["Mg", 0.5993, 0.3101, 0.5019]]}, "structure_after_r2scan": {"lattice_angstrom": [[11.512, -0.125, -0.053], [-0.125, 11.553, -0.003], [-0.053, -0.003, 11.21]], "sites_fractional": [["Mg", 0.1034, 0.6547, 0.8853], ["O", 0.166, 0.0973, 0.1874], ["O", 0.321, 0.0854, 0.3807], ["O", 0.568, 0.0995, 0.274], ["Al", 0.9771, 0.4979, 0.4689], ["O", 0.7423, 0.5196, 0.7641], ["O", 0.9992, 0.3808, 0.5638], ["Mg", 0.041, 0.8411, 0.2415], ["O", 0.3531, 0.1544, 0.63], ["Al", 0.0561, 0.3876, 0.9693], ["Mg", 0.1027, 0.087, 0.8277], ["Mg", 0.6976, 0.5692, 0.4843], ["Mg", 0.9846, 0.8925, 0.5407], ["Mg", 0.0058, 0.1204, 0.1343], ["Al", 0.9198, 0.68, 0.0833], ["Al", 0.5096, 0.902, 0.8272], ["O", 0.5535, 0.4089, 0.651], ["O", 0.1649, 0.2239, 0.5325], ["Al", 0.031, 0.156, 0.567], ["Mg", 0.4578, 0.5541, 0.5777], ["O", 0.8783, 0.1798, 0.2552], ["O", 0.7066, 0.7099, 0.368], ["O", 0.3677, 0.4605, 0.9873], ["O", 0.0062, 0.0436, 0.9685], ["Al", 0.2637, 0.0016, 0.261], ["Mg", 0.8785, 0.6879, 0.3466], ["O", 0.6988, 0.9742, 0.1175], ["Mg", 0.6351, 0.1223, 0.86], ["O", 0.7966, 0.7522, 0.1298], ["O", 0.8733, 0.6012, 0.5053], ["O", 0.2989, 0.4684, 0.5838], ["Al", 0.6094, 0.0251, 0.4039], ["O", 0.3971, 0.8212, 0.7606], ["O", 0.7992, 0.1718, 1.0], ["Mg", 0.4699, 0.0393, 0.5911], ["Mg", 0.1249, 0.5385, 0.2709], ["O", 0.1382, 0.3164, 0.8625], ["O", 0.3278, 0.7133, 0.4971], ["O", 0.3165, 0.2465, 0.0774], ["O", 0.6272, 0.6835, 0.9335], ["Al", 0.9968, 0.8938, 0.9168], ["Mg", 0.7589, 0.137, 0.5984], ["O", 0.6352, 0.8544, 0.7572], ["O", 0.896, 0.1438, 0.495], ["O", 0.4561, 0.5924, 0.7628], ["O", 0.7032, 0.2783, 0.8306], ["Mg", 0.0384, 0.3449, 0.7266], ["O", 0.5, 0.3469, 0.2339], ["Mg", 0.2734, 0.0884, 0.0432], ["O", 0.2022, 0.8674, 0.3009], ["O", 0.0847, 0.9145, 0.7947], ["O", 0.219, 0.6742, 0.7591], ["Mg", 0.5328, 0.0267, 0.109], ["O", 0.6946, 0.4064, 0.3972], ["Mg", 0.6817, 0.8201, 0.0125], ["O", 0.8394, 0.887, 0.9003], ["Mg", 0.3606, 0.688, 0.3254], ["Mg", 0.4433, 0.2031, 0.3273], ["O", 0.5439, 0.9149, 0.4961], ["O", 0.8419, 0.842, 0.6329], ["Mg", 0.7823, 0.879, 0.2408], ["Mg", 0.4677, 0.3286, 0.067], ["Mg", 0.6945, 0.8195, 0.5075], ["O", 0.4873, 0.7568, 0.2247], ["O", 0.4986, 0.05, 0.7778], ["O", 0.9991, 0.6618, 0.22], ["Mg", 0.8992, 0.0398, 0.3518], ["Mg", 0.4833, 0.4499, 0.8501], ["O", 0.1324, 0.5224, 0.0014], ["O", 0.2221, 0.3873, 0.3093], ["Mg", 0.8652, 0.2005, 0.8389], ["Mg", 0.4515, 0.798, 0.58], ["O", 0.0948, 0.0211, 0.5254], ["Mg", 0.1804, 0.3852, 0.4792], ["O", 0.3224, 0.6976, 0.9792], ["Mg", 0.2867, 0.322, 0.9251], ["Mg", 0.1927, 0.2723, 0.1917], ["O", 0.4886, 0.5731, 0.3826], ["Al", 0.7774, 0.9106, 0.7572], ["Mg", 0.8405, 0.0087, 0.0307], ["Al", 0.6884, 0.2915, 0.9955], ["O", 0.7306, 0.3301, 0.151], ["O", 0.9359, 0.8473, 0.3804], ["O", 0.3616, 0.9777, 0.14], ["O", 0.9336, 0.967, 0.1834], ["Mg", 0.3899, 0.4338, 0.3373], ["O", 0.9976, 0.1749, 0.7209], ["O", 0.5723, 0.1808, 0.0206], ["Al", 0.8703, 0.5231, 0.8514], ["Mg", 0.3846, 0.3271, 0.6218], ["O", 0.0405, 0.3059, 0.1015], ["Al", 0.6401, 0.41, 0.2493], ["Mg", 0.2126, 0.8388, 0.4705], ["O", 0.6044, 0.1335, 0.5173], ["O", 0.0231, 0.7653, 0.9966], ["Mg", 0.9443, 0.6941, 0.6397], ["Mg", 0.721, 0.1491, 0.1788], ["O", 0.8588, 0.5597, 0.0037], ["Mg", 0.4082, 0.8135, 0.0831], ["O", 0.1146, 0.5557, 0.4474], ["O", 0.52, 0.9026, 0.9803], ["O", 0.9366, 0.4271, 0.3366], ["O", 0.7648, 0.0631, 0.7544], ["O", 0.2664, 0.0924, 0.8722], ["O", 0.2755, 0.5959, 0.2052], ["O", 0.5979, 0.6775, 0.5849], ["O", 0.9301, 0.3815, 0.8675], ["Al", 0.3567, 0.6842, 0.8252], ["Al", 0.5837, 0.6573, 0.2841], ["Al", 0.2804, 0.565, 0.0527], ["O", 0.4365, 0.3138, 0.4555], ["Mg", 0.2099, 0.8475, 0.7074], ["O", 0.0949, 0.7711, 0.5812], ["O", 0.757, 0.3063, 0.6002], ["Mg", 0.2078, 0.6179, 0.5847], ["O", 0.6003, 0.4155, 0.9768], ["O", 0.7437, 0.9655, 0.3881], ["O", 0.3034, 0.9441, 0.579], ["O", 0.6426, 0.5508, 0.1953], ["O", 0.4073, 0.2924, 0.8101], ["Al", 0.2469, 0.088, 0.5246], ["Al", 0.377, 0.145, 0.7842], ["O", 0.9747, 0.6073, 0.7806], ["Mg", 0.6806, 0.5621, 0.0293], ["Al", 0.692, 0.382, 0.7158], ["Mg", 0.8518, 0.3097, 0.4477], ["Mg", 0.6229, 0.6635, 0.7636], ["Mg", 0.8994, 0.3371, 0.1968], ["Mg", 0.598, 0.3103, 0.5065]]}, "run_times": ["r²SCAN and HSE06 on the channel's crystal in our DFT code (4 atoms): 11 s on 16 vCPUs (Intel Xeon).", "melt, quench and vibrations of the glass with PET-MAD, 6 runs (129 atoms): 3,215 to 3,412 s each on 4 vCPUs (AMD EPYC).", "r²SCAN relaxation of the glass in our DFT code, 6 runs (129 atoms): 93 to 545 s each on 16 vCPUs (AMD EPYC, Intel Xeon).", "levels of the glass in our DFT code, once with HSE06 and twice with dielectric-dependent PBE0, 6 runs (129 atoms): 276 to 616 s each on 16 vCPUs (AMD EPYC, Intel Xeon).", "melt and quench of the insulator on the channel with PET-MAD, 10 runs (306 atoms): 802 to 1,807 s each on 16 vCPUs (AMD EPYC, Intel Xeon).", "r²SCAN relaxation of the stack in our DFT code, 10 runs (396 atoms): 288 to 1,041 s each on 16 vCPUs (AMD EPYC, Intel Xeon)."]}